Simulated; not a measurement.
{"formula": "GeO2", "space_group": "P4_2/mnm", "property": "point defect", "of": {"defect": "N on O's site"}, "method": {"name": "HSE06 supercell at one k-point, with the atoms held where r²SCAN left them after a search in PBEsol, and corrected for its size", "program": "VASP 6.6.1, with our DFT code for the band gap and the permittivities, and pydefect 0.10.1 for the correction", "known_error": "Only two deep acceptors' levels were checked, which were 0.06 and 0.13 eV deeper than measured."}, "notes": ["Charges from +1 to −1 were calculated, in a supercell of 96 atoms whose images lie 10.5 Å apart. There, at one mean-value k-point, away from Γ, VASP relaxed six defect structures with PBEsol, and then, with r²SCAN, the best at each charge that the defect held. A relaxation stops, often at its first step in the second functional, once it is predicted to gain under 4 meV more in the first or 8 meV in the second, and that gain is counted. One that runs out of steps may have up to 50 meV left. The size correction (after Kumagai and Oba) uses a static permittivity of 10.4 to 14.1 by axis.", "Only the nearest neighbours are listed, so longer bonds may be left out.", "The remaining notes are on the crystal's structure and ground state.", "The gap in r²SCAN is typically 20 to 30% too narrow, by our tests."], "caution": "Some of these results are doubtful; see the notes after them.", "structure": {"cell": {"a": 4.411, "c": 2.87}, "sites": [["Ge", "2a", 0, 0, 0], ["O", "4f", 0.306, 0.306, 0]], "relaxed_in": "r²SCAN", "starting_structure": "a calculated one from the Materials Project"}, "values": {"host_band_gap_eV": 3.73, "stable_charges": [0, -1], "transition_levels": [{"charges": "0/-1", "above_valence_band_eV": 2.29, "below_conduction_band_eV": 1.44}]}, "ground_state": {"method": "r²SCAN", "program": "our DFT code", "energy_above_hull_meV_per_atom": 0, "magnetic_order": "none"}, "notes_on_the_results": {"notes": ["VASP then ran HSE06 on three of the defect's structures and on the perfect cell, with the atoms held. Those are the states that were stable in r²SCAN or might become so, and the hybrid hasn't tested any other charge. The valence-band top is the perfect cell's highest level, moved by r²SCAN's step from its k-point to the true top, and the gap of 3.7 eV is HSE06's by our DFT code.", "As the Fermi level rises through the gap, the defect's charge goes from 0 to −1. (0/−1) lies 2.29 eV above the valence-band top and 1.44 eV below the conduction-band bottom. No positive state was found to be stable in the gap.", "Counting from the valence-band top, the study from r²SCAN's energies, in the same gap, has (+1/0) at 0.16 eV; (0/−1) at 2.41 eV.", "At a charge of −1, it has 3 Ge at 1.82 Å, where O had 3 Ge at 1.88 to 1.91 Å. At a charge of 0, with one unpaired electron and 79% of the atoms' spin on one N, it has 3 Ge at 1.92 Å, where O had 3 Ge at 1.88 to 1.91 Å.", "HSE06 often makes so wide a gap too narrow, by a few tenths of an eV or, in the widest, by over 2 eV, so levels may lie further from one edge or both than is given, and one just inside the true gap may be missed.", "The remaining notes are on the crystal's structure and ground state.", "The crystal's relaxation began in space group Pnnm with 6 atoms in the primitive cell, and ended within 0.03 Å of the higher symmetry of space group P4_2/mnm."]}, "run_times": {"this_property": ["Our DFT code, r²SCAN single point (6 atoms, 160 k-points): 4 s on 4 vCPUs (AMD EPYC).", "Our DFT code, HSE06 single point (6 atoms, 200 k-points): 8 s on 16 vCPUs (AMD EPYC).", "Our DFT code, r²SCAN single point with band energies (6 atoms, 490 k-points, bands at 4 k-points): 6 s on 4 vCPUs (AMD EPYC).", "Our DFT code, r²SCAN DFPT Γ-point phonons, permittivity and Born charges with their ground state (6 atoms, 250 k-points, further k-points of its own for the field's response): 23 s on 4 vCPUs (AMD EPYC).", "pydefect, finite-size charge corrections, 8 runs: 2 to 3 s each on 4 vCPUs (AMD EPYC), summing to 18 s.", "Its runs, timed or not, include those on the perfect crystal, and the semilocal search for the defect's structures."]}}